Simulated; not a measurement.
{"formula": "Ba3RhAu2", "space_group": "Pnma", "property": "orbital make-up of the electronic states", "method": {"name": "r²SCAN, with Löwdin's projections of the states", "program": "our DFT code", "known_error": "In our tests on 61 crystals, our DFT code and VASP agreed within 0.05 eV on a centre and 1 point on a share nine times in ten, but another choice of orbitals often changes a share by 10 to 60% of itself, and typically moves a centre by 0.1 eV, or by 0.3 for an early metal's d and 0.7 for a metal's p."}, "notes": ["Our DFT code projects the states on free atoms' orbitals, made orthogonal by Löwdin's method, and our own script averages over energy, so counts and shares are approximate.", "A shell's centre is the mean energy of the middle 80% of its filled states, over all its element's atoms, and its marks are the means around their 10% and 90% points. Its count includes its share of the bonds, so a formally empty shell has one too.", "Energies are from the Fermi level, and states are counted down to −12 eV, or −17 for Ba 5p. A shell may have gaps between its marks, so its centre is a mean and needn't be a level. Weight in a distant band can pull a mark far out, and the centre too.", "Densities of states are of both spins, and are converged to about 5%, except beside narrow peaks and in dips. Those at the Fermi level are averaged over about 0.1 eV, so beside a steep edge they take in its tail.", "The rest of the states lies in shells that aren't named, such as most elements' outer s, or in no orbital, as between the atoms. Most metals' empty p shells aren't projected on, so their neighbours' counts and shares take in part of that weight.", "The empty d shell of Ba is projected on for the shares, and not for the counts.", "The d shell of Ba is wide enough to take in part of the neighbours' states, so its weight at the Fermi level can be too high.", "These states are calculated without spin–orbit coupling, which would split Au 5d and Ba 5p."], "structure": {"cell": {"a": 13.059, "b": 4.597, "c": 12.964}, "sites": [["Ba", "4c", 0.0475, 0.25, 0.1283], ["Ba", "4c", 0.2302, 0.25, 0.7956], ["Ba", "4c", 0.3844, 0.25, 0.0517], ["Rh", "4c", 0.1309, 0.25, 0.3695], ["Au", "4c", 0.3051, 0.25, 0.4913], ["Au", "4c", 0.4848, 0.25, 0.8113]], "relaxed_in": "r²SCAN", "starting_structure": "a calculated one from the Alexandria database"}, "values": {"filled_shells": {"Ba 5p": {"electrons_per_atom": 6.0, "centre_eV": -14.07, "lower_mark_eV": -14.4, "upper_mark_eV": -13.8}, "Rh 4d": {"electrons_per_atom": 9.0, "centre_eV": -1.47, "lower_mark_eV": -3.0, "upper_mark_eV": -1.0}, "Au 5d": {"electrons_per_atom": 9.8, "centre_eV": -4.53, "lower_mark_eV": -4.8, "upper_mark_eV": -4.2}}, "states_at_the_fermi_level_per_eV_per_atom": 0.55, "mean_states_per_eV_per_atom_in_ranges_from_the_fermi_level": {"−1.5 to 0 eV": 0.94, "−0.3 to 0 eV": 0.5, "0 to 0.3 eV": 0.57, "0 to 1.5 eV": 0.89}, "shares_at_the_fermi_level_percent": {"Ba 5d": 53, "Rh 4d": 13, "Au 5d": 3, "the rest": 31}, "states_at_the_fermi_level_per_eV_per_atom_of_its_element": {"Ba 5d": 0.59, "Rh 4d": 0.44, "Au 5d": 0.048}}, "ground_state": {"method": "r²SCAN", "program": "our DFT code", "energy_above_hull_meV_per_atom": 10, "magnetic_order": "none"}, "notes_on_the_results": {"notes": ["Within 1.5 eV of the Fermi level the density of states, per eV and atom and averaged over about 0.1 eV, is highest (2.86) at −1.45 eV. It stays above half of that from −1.78 to −1.23 eV, which reaches beyond those 1.5 eV. Within 1.5 eV of the Fermi level it is lowest (0.24) at −0.40 eV."]}, "run_times": {"this_property": ["Our DFT code, r²SCAN single point with density of states, 2 runs (24 atoms, 72 k-points, 350-point k-mesh for the density of states): 3.0 to 3.8 min each on 16 vCPUs (Intel Xeon).", "Of these, the runs added for the analysis of the shells (methods run: r²SCAN) used 48 vCPU-minutes.", "Of these, the runs added for the analysis of the Fermi level (methods run: r²SCAN) used 61 vCPU-minutes.", "A calculation may also rest on runs that weren't added for it."]}}